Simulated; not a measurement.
{"formula": "K3FeIn2O6", "space_group": "C2/m", "property": "band gap", "method": {"name": "HSE06, without phonons or spin–orbit coupling", "program": "dft", "known_error": "In our tests on 44 magnetic insulators of 3d metals, HSE06 missed the measured gap, mostly an edge of absorption, by 0.7 eV on average, and was usually too wide."}, "notes": ["Whether the gap is direct is judged in the zone of the magnetic cell, which is twice as large as the crystal's primitive cell and folds its bands.", "Excitations within a partly filled d shell can absorb light far below this gap.", "HSE06 with spin–orbit coupling isn't set up here for magnets.", "Spin–orbit coupling, which is left out, may change this gap.", "The remaining notes are on the crystal's structure and ground state.", "r²SCAN+U can choose the wrong magnetic order, or give one to a crystal that really has none."], "structure": {"cell": {"a": 5.617, "b": 9.728, "c": 6.361, "beta": 107.12}, "sites": [["K", "2a", 0, 0, 0], ["K", "4g", 0, 0.3332, 0], ["Fe", "2d", 0, 0.5, 0.5], ["In", "4h", 0, 0.1667, 0.5], ["O", "4i", 0.2423, 0, 0.6821], ["O", "8j", 0.2199, 0.3408, 0.6819]], "relaxed_in": "r²SCAN+U (U = 2.5 eV on Fe)", "starting_structure": "a calculated one from the Alexandria database"}, "values": {"band_gap_eV": 3.54, "gap_type": "indirect", "least_direct_gap_eV": 3.63, "band_gap_with_spin_orbit_eV": null, "sizes_of_the_largest_moments_within_atomic_spheres_μB": {"Fe": 4.11}}, "ground_state": {"method": "r²SCAN+U", "program": "dft", "energy_above_hull_meV_per_atom": 59, "band_gap_eV": 2.59, "magnetic_order": "antiferromagnetic"}, "run_times": {"this_property": ["HSE06 single point with band energies (24 atoms, 24 k-points, bands at 6 k-points, spin-polarised): 1.9 min on 16 vCPUs (Intel Xeon)."]}}